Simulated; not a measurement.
{"formula": "CaFeAuP", "space_group": "P4/nmm", "property": "relaxed structure and formation energy", "method": {"name": "r²SCAN", "program": "dft", "known_error": "On magnetic metals in our tests, it missed measured formation enthalpies by 0.08 eV per atom and volumes by 2% on average. Its competing phases and elements may have used any of our builds. Put on one zero, their energies agreed within 0.13 meV per atom in nine of ten, but about one magnetic run in fifty ended in another state."}, "notes": ["A learned potential took the relaxation's first steps, and DFT finished it. No distortion of lower symmetry was looked for, except any that an order of spins or orbitals brings, so the crystal may be unstable against one.", "The values with spin–orbit coupling rest on a further run, with no atom moved and the spins started along c. All the others leave it out.", "The hull is built from a list of measured and predicted phases of these elements, in the same method. Most of those were relaxed by a learned potential and then loosely by DFT, which in a few left the potential's cell as it was.", "In our tests the cohesive energies of 22 transition metals missed by 0.4 eV per atom on average, and a compound carries its elements' errors in proportion.", "The states at the Fermi level are averaged over about 0.1 eV.", "Our list of phases has no other structure of this formula, so none was compared.", "r²SCAN puts the magnetic metals Cr, Fe and Co too low in energy beside many of their compounds, so one that has been made can seem unstable, most of all where that element is among its competing phases. In our tests, the formation energies of CoSb, Co₂P, Zr₂Co, HfCo₂, FeGe, FeSi and Cr₃Si lay about 0.1 to 0.2 eV per atom above measured ones, but those of Pt's alloys with Cr or Fe (CrPt₃, FePt, FePt₃ and Fe₃Pt) lay about as far below.", "In square sheets of Fe in tetrahedra, r²SCAN gives moments that are too large, and often a gap. Real crystals with such sheets are mostly metals, with smaller moments or, as in FeSe and LiFeAs, no magnetic order.", "r²SCAN can give a metal moments that are too large, or that the real one lacks, and can choose the wrong order."], "caution": "Some of these results are doubtful; see the notes after them.", "values": {"formation_energy_eV_per_atom": -0.733, "energy_above_hull_meV_per_atom": 28, "cohesive_energy_eV_per_atom": 4.12, "band_gap_eV": 0.0, "states_at_fermi_level_per_eV_per_atom": 0.38, "unenhanced_sommerfeld_coefficient_mJ_per_K2_per_mol_of_atoms": 0.9, "density_g_per_cm3": 7.18, "volume_Å3_per_atom": 18.72, "magnetic_order": "antiferromagnetic", "kind_of_order_is_decided_in_this_method": true, "net_moment_μB_per_formula_unit": 0.0, "formation_energy_with_spin_orbit_eV_per_atom": -0.737, "band_gap_with_spin_orbit_eV": 0.0, "states_at_fermi_level_with_spin_orbit_per_eV_per_atom": 0.35, "dimensions_of_bonding": 3, "is_polar": false, "nearest_neighbours_Å": {"Fe–P": 2.31, "Au–Au": 2.71, "Ca–P": 3.03}, "neighbours": {"Ca": "4 P at 3.03 Å and 4 Au at 3.12 Å", "Fe": "4 P at 2.31 Å and 4 Fe at 2.71 Å [FeP₄ tetrahedron]", "Au": "4 Au at 2.71 Å and 4 Ca at 3.12 Å", "P": "4 Fe at 2.31 Å and 4 Ca at 3.03 Å"}, "shortest_distances_of_other_pairs_Å": {"Ca–Fe": 3.26, "Ca–Ca": 3.83}, "lowest_mixture_of_other_formulas": [{"formula": "CaAuP", "space_group": "P6_3/mmc", "share_of_atoms": 0.75, "formation_energy_eV_per_atom": -1.014, "structure_is_from": "the Materials Project"}, {"formula": "Fe", "share_of_atoms": 0.25}], "energy_above_that_mixture_meV_per_atom": 28}, "structure": {"origin_choice": 2, "cell": {"a": 3.832, "c": 10.195}, "sites": [["Ca", "2c", 0.25, 0.25, 0.259], ["Fe", "2a", 0.75, 0.25, 0], ["Au", "2b", 0.75, 0.25, 0.5], ["P", "2c", 0.25, 0.25, 0.8737]], "relaxed_in": "r²SCAN", "before_relaxation": {"source": "a calculated one from the Alexandria database", "space_group": "P4/nmm", "origin_choice": 2, "cell": {"a": 3.844, "c": 9.984}, "sites": [["Ca", "2c", 0.25, 0.25, 0.249], ["Fe", "2a", 0.75, 0.25, 0], ["Au", "2b", 0.75, 0.25, 0.5], ["P", "2c", 0.25, 0.25, 0.8888]]}}, "notes_on_the_results": {"notes": ["Through its 4 P, Ca shares edges with 4 Ca and 4 Fe, and corners with 4 Ca (Ca–P–Ca 127°) and 8 Fe. Through its 4 P, Fe shares edges with 4 Ca and 4 Fe, and corners with 8 Ca and 4 Fe (Fe–P–Fe 112°). That count leaves out Au.", "The formation energy is relative to fcc Ca, ferromagnetic bcc Fe, fcc Au and black P (measured enthalpies usually start from red P or else from white P, which lies higher).", "In its magnetic order, a distortion strains the crystal by up to 0.7%, which is averaged out in the structure that is given."]}, "run_times": {"relaxation_and_ground_state": ["The learned potential PET-OMat, first guess at the structure, which DFT may not use (8 atoms): 8 s on 4 vCPUs (Intel Xeon).", "r²SCAN single point, 15 runs: from 9 s (8 atoms, 256 k-points, light settings) to 41 s (16 atoms, 128 k-points, spin-polarised, light settings) on 4 vCPUs (AMD EPYC), summing to 5.0 min.", "r²SCAN single point, 16 runs (spin-polarised): from 11 s (16 atoms, 100 k-points, light settings) to 96 s (32 atoms, 200 k-points) on 16 vCPUs (AMD EPYC), summing to 7.2 min.", "r²SCAN relaxation (8 atoms, 256 k-points, 5 steps): 17 s on 4 vCPUs (AMD EPYC).", "r²SCAN relaxation, 7 runs (spin-polarised): from 17 s (8 atoms, 256 k-points, 9 steps) to 2.0 min (32 atoms, 81 k-points, 8 steps) on 16 vCPUs (AMD EPYC), summing to 5.3 min.", "r²SCAN single point, 4 runs (spin-polarised, light settings): from 33 s (8 atoms, 200 k-points) to 3.8 min (16 atoms, 98 k-points) on 4 vCPUs (AMD EPYC), summing to 5.7 min.", "r²SCAN single point with band energies (16 atoms, 294 k-points, bands at 165 k-points, spin-polarised): 34 s on 16 vCPUs (AMD EPYC).", "r²SCAN single point with density of states (16 atoms, 64 k-points, 512-point k-mesh for the density of states, spin-polarised): 28 s on 16 vCPUs (AMD EPYC).", "r²SCAN+SOC single point with density of states (16 atoms, 64 k-points, 512-point k-mesh for the density of states): 91 s on 16 vCPUs (AMD EPYC).", "Together these used 4.8 vCPU-hours."]}}